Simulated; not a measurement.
{"material": "amorphous Hf₀.₇Mg₀.₃O₁.₇ on 4H-SiC", "family": "amorphous insulators on GaN and silicon carbide", "design": {"channel": "4H-SiC", "host": "Hf", "guest": "Mg", "share": 0.3, "nitrogen": 0}, "what": "one cell of amorphous Hf₀.₇Mg₀.₃O₁.₇", "formula": "Hf28Mg12O68", "method": "Quenched from the melt with the learned potential PET-MAD, which also gave the vibrations, and relaxed with its cell in r²SCAN (our DFT code). The gap with vibrations is from one snapshot, so its difference from the gap at rest is noisy. A gap is at Γ. It passes over one filled level for every 20 anions, and up to as many empty ones that are spread over fewer than ten atoms. The optical permittivity is from r²SCAN in VASP.", "check_against_measurements": {"summary": "Barriers for holes were compared with 18 photoemission values from three groups, mostly of simple oxides on GaN. A change of insulator within one group's values was 0.63 eV off, against 1.03 eV for predicting no change, but among the metal oxides alone it was hardly better than predicting no change. Barriers for electrons failed the same check (1.6 eV off, no better than no change), and oxynitrides, the interface's own dipole and the other properties are unchecked.", "properties": {"barrier for holes": {"bar": "missed, with an error in a change of 0.63 eV, where 0.5 was allowed and predicting no change gives 1.03", "least_change_taken_as_resolved": "0.65 eV"}}, "failed": {"barrier for electrons": "an error in a change of 1.63 eV, against a bar of 0.50 and 1.60 for predicting no change"}}, "known_limit": "Against 12 measured cases on GaN and SiC, ten of this method's conduction edges were within about 0.8 eV, as often high as low. MgO's was about 3 eV too low, and that of an oxide of Al and Ti 1.5 eV too high. So a change in the barrier for electrons between insulators was no better than predicting none.", "caveats": ["By our own rule, a cell is partly crystallised if its cations' strongest Bragg peak is over half a perfect crystal's. Glassy ones have 0.15 to 0.4 of it, and some lie between.", "The hybrid's gaps of these glasses can miss those of real films by about 2 eV either way. Silica's is 9.9 eV against a measured 8.9 (Afanas'ev and Stesmans, 2000), and MgO's barriers on GaN are 2.3 eV for holes and 0.1 for electrons, against a measured 1.2 and 2.8 (Supardan and colleagues, 2019)."], "quench_ps": 13.8, "partly_crystallised": false, "density_g_cm3": 7.832, "optical_permittivity_zz": 3.826, "gap_ev": {"r2scan": 4.576, "hse06": 5.606, "dielectric_dependent_pbe0": 6.461, "dielectric_dependent_pbe0_with_vibrations": 5.762}, "cations": {"Hf": {"anions_around": 6.286, "median_bond_angstrom": 2.107}, "Mg": {"anions_around": 4.917, "median_bond_angstrom": 2.049}}, "largest_force_left_ev_angstrom": 0.064, "structure_from_learned_potential": {"lattice_angstrom": [[11.059, 0.0, 0.0], [0.0, 11.059, 0.0], [0.0, 0.0, 11.059]], "sites_fractional": [["Mg", 0.0833, 0.0777, 0.0908], ["Hf", 0.7676, 0.6528, 0.5341], ["Mg", 0.2347, 0.1427, 0.8759], ["O", 0.6872, 0.2782, 0.2228], ["Hf", 0.0222, 0.7992, 0.2516], ["O", 0.2013, 0.2, 0.0361], ["Hf", 0.4072, 0.5221, 0.0575], ["Mg", 0.1497, 0.3284, 0.1489], ["O", 0.3595, 0.0563, 0.7635], ["O", 0.0591, 0.4131, 0.8193], ["O", 0.6996, 0.4886, 0.58], ["Hf", 0.5554, 0.801, 0.9979], ["O", 0.8291, 0.1367, 0.3507], ["O", 0.3991, 0.571, 0.232], ["O", 0.726, 0.6307, 0.3549], ["O", 0.6886, 0.2565, 0.5161], ["Mg", 0.177, 0.9126, 0.4933], ["O", 0.3276, 0.4532, 0.9025], ["Hf", 0.0009, 0.0134, 0.7494], ["Hf", 0.3624, 0.1574, 0.5889], ["Hf", 0.3465, 0.1589, 0.1474], ["Hf", 0.6207, 0.1887, 0.051], ["O", 0.1622, 0.9586, 0.8837], ["O", 0.8357, 0.2747, 0.7217], ["Mg", 0.2991, 0.6176, 0.5978], ["O", 0.8457, 0.4916, 0.8763], ["O", 0.043, 0.8895, 0.0814], ["Hf", 0.1598, 0.5451, 0.9176], ["Hf", 0.5346, 0.4023, 0.5647], ["O", 0.767, 0.0949, 0.1078], ["O", 0.0404, 0.9349, 0.3829], ["O", 0.0444, 0.1852, 0.2338], ["O", 0.5338, 0.3798, 0.0185], ["O", 0.3884, 0.8792, 0.9318], ["O", 0.845, 0.8611, 0.2762], ["Mg", 0.9299, 0.5927, 0.7576], ["O", 0.5694, 0.7792, 0.1714], ["Hf", 0.4538, 0.3237, 0.8476], ["O", 0.0437, 0.6765, 0.8708], ["Hf", 0.2303, 0.851, 0.0376], ["Hf", 0.0891, 0.5139, 0.4602], ["O", 0.8699, 0.9267, 0.8455], ["O", 0.206, 0.7763, 0.2136], ["O", 0.2777, 0.6634, 0.0095], ["O", 0.1353, 0.4045, 0.3188], ["Hf", 0.5226, 0.0196, 0.8399], ["Hf", 0.3522, 0.3996, 0.332], ["O", 0.5958, 0.9881, 0.0038], ["O", 0.8706, 0.0238, 0.6221], ["O", 0.0599, 0.1793, 0.7842], ["O", 0.6121, 0.7742, 0.5843], ["Hf", 0.8624, 0.9725, 0.4258], ["O", 0.4864, 0.1046, 0.4626], ["O", 0.7879, 0.6975, 0.724], ["O", 0.9234, 0.685, 0.1373], ["O", 0.4616, 0.5526, 0.6144], ["O", 0.1721, 0.4969, 0.629], ["O", 0.1842, 0.1673, 0.5544], ["O", 0.5432, 0.4091, 0.3711], ["O", 0.3391, 0.366, 0.1471], ["O", 0.8779, 0.4051, 0.1702], ["Hf", 0.8754, 0.2262, 0.1805], ["O", 0.5067, 0.2519, 0.6774], ["O", 0.2929, 0.271, 0.754], ["Hf", 0.138, 0.3207, 0.6753], ["Hf", 0.7133, 0.4517, 0.2749], ["Hf", 0.6359, 0.1556, 0.3609], ["O", 0.631, 0.1644, 0.858], ["O", 0.0246, 0.3378, 0.5257], ["O", 0.5861, 0.4371, 0.7958], ["O", 0.1037, 0.4777, 0.0658], ["O", 0.3679, 0.3283, 0.5072], ["O", 0.3436, 0.7308, 0.7292], ["Hf", 0.52, 0.9177, 0.4997], ["Mg", 0.7757, 0.9688, 0.9943], ["Hf", 0.2766, 0.8908, 0.743], ["Mg", 0.9937, 0.5303, 0.1928], ["O", 0.2861, 0.2178, 0.3071], ["O", 0.8364, 0.8213, 0.5306], ["O", 0.6128, 0.0103, 0.6697], ["O", 0.3418, 0.9544, 0.5701], ["O", 0.2797, 0.5424, 0.4249], ["O", 0.7506, 0.7946, 0.0168], ["O", 0.4335, 0.1702, 0.9665], ["O", 0.9574, 0.1898, 0.011], ["O", 0.2689, 0.9956, 0.1331], ["Hf", 0.3185, 0.7045, 0.3353], ["Hf", 0.7393, 0.7291, 0.1954], ["Hf", 0.6807, 0.4828, 0.9468], ["Mg", 0.9318, 0.768, 0.976], ["O", 0.8452, 0.4169, 0.3874], ["O", 0.6705, 0.9792, 0.4102], ["O", 0.7523, 0.3141, 0.9863], ["O", 0.5976, 0.8398, 0.8155], ["O", 0.0278, 0.636, 0.3402], ["O", 0.6924, 0.5562, 0.1258], ["Hf", 0.8386, 0.369, 0.5556], ["Hf", 0.748, 0.8723, 0.6953], ["O", 0.5345, 0.6227, 0.9498], ["O", 0.5198, 0.1351, 0.205], ["Hf", 0.9105, 0.3123, 0.8827], ["Mg", 0.6825, 0.1798, 0.6845], ["Mg", 0.1218, 0.2295, 0.3904], ["Mg", 0.5198, 0.6783, 0.7297], ["O", 0.9259, 0.5525, 0.577], ["O", 0.2186, 0.7431, 0.4829], ["O", 0.1138, 0.9104, 0.6586], ["O", 0.4445, 0.8178, 0.3791]]}, "structure_after_r2scan": {"lattice_angstrom": [[11.1, 0.088, -0.035], [0.088, 11.007, 0.046], [-0.035, 0.046, 11.067]], "sites_fractional": [["Mg", 0.0837, 0.0822, 0.0863], ["Hf", 0.7583, 0.6555, 0.5345], ["Mg", 0.2306, 0.1429, 0.8696], ["O", 0.6881, 0.2773, 0.2184], ["Hf", 0.0219, 0.8009, 0.2524], ["O", 0.2093, 0.2001, 0.0316], ["Hf", 0.4, 0.5294, 0.0604], ["Mg", 0.1502, 0.328, 0.1477], ["O", 0.3609, 0.0567, 0.7671], ["O", 0.0527, 0.4158, 0.8187], ["O", 0.6973, 0.4859, 0.5692], ["Hf", 0.5502, 0.8129, 0.002], ["O", 0.8291, 0.1343, 0.3537], ["O", 0.4014, 0.5698, 0.2359], ["O", 0.7323, 0.6276, 0.3529], ["O", 0.6899, 0.2513, 0.5201], ["Mg", 0.1797, 0.912, 0.4972], ["O", 0.3185, 0.4638, 0.9013], ["Hf", 0.005, 0.0072, 0.7529], ["Hf", 0.3651, 0.1544, 0.594], ["Hf", 0.3495, 0.1592, 0.1503], ["Hf", 0.6263, 0.1885, 0.0547], ["O", 0.1595, 0.9601, 0.8857], ["O", 0.8429, 0.284, 0.7167], ["Mg", 0.2971, 0.6149, 0.5977], ["O", 0.8414, 0.4974, 0.884], ["O", 0.0433, 0.8949, 0.0849], ["Hf", 0.1503, 0.5474, 0.9189], ["Hf", 0.5384, 0.3919, 0.5645], ["O", 0.774, 0.0949, 0.106], ["O", 0.0391, 0.9337, 0.388], ["O", 0.0485, 0.1848, 0.2336], ["O", 0.5263, 0.3943, 0.0167], ["O", 0.3799, 0.8735, 0.9312], ["O", 0.8444, 0.8582, 0.2839], ["Mg", 0.9258, 0.59, 0.757], ["O", 0.5677, 0.7842, 0.175], ["Hf", 0.446, 0.3431, 0.8452], ["O", 0.0365, 0.6789, 0.868], ["Hf", 0.2272, 0.853, 0.0409], ["Hf", 0.0913, 0.5122, 0.4568], ["O", 0.8793, 0.912, 0.8452], ["O", 0.2061, 0.7806, 0.2188], ["O", 0.265, 0.6646, 0.0151], ["O", 0.1423, 0.3982, 0.3218], ["Hf", 0.5342, 0.0335, 0.8339], ["Hf", 0.3522, 0.3973, 0.3332], ["O", 0.5805, 0.9972, 0.011], ["O", 0.8651, 0.0284, 0.6297], ["O", 0.0611, 0.175, 0.784], ["O", 0.6104, 0.7695, 0.5865], ["Hf", 0.8616, 0.9692, 0.4297], ["O", 0.4857, 0.1058, 0.4626], ["O", 0.78, 0.6905, 0.7263], ["O", 0.9217, 0.6918, 0.1344], ["O", 0.4577, 0.543, 0.604], ["O", 0.1687, 0.4956, 0.6279], ["O", 0.1888, 0.1655, 0.5563], ["O", 0.5456, 0.3984, 0.3688], ["O", 0.3365, 0.3665, 0.1477], ["O", 0.8709, 0.4061, 0.1573], ["Hf", 0.877, 0.2275, 0.1883], ["O", 0.5149, 0.2472, 0.6939], ["O", 0.2913, 0.2764, 0.7525], ["Hf", 0.132, 0.3199, 0.6763], ["Hf", 0.7092, 0.4525, 0.2729], ["Hf", 0.6354, 0.1571, 0.3639], ["O", 0.6962, 0.1101, 0.8543], ["O", 0.0263, 0.336, 0.5223], ["O", 0.5747, 0.4636, 0.7946], ["O", 0.0986, 0.4775, 0.0671], ["O", 0.3738, 0.3231, 0.5076], ["O", 0.3465, 0.724, 0.7299], ["Hf", 0.5214, 0.9174, 0.5012], ["Mg", 0.7668, 0.9819, 0.9742], ["Hf", 0.284, 0.8874, 0.75], ["Mg", 0.9834, 0.5327, 0.1855], ["O", 0.2891, 0.2106, 0.3067], ["O", 0.836, 0.8207, 0.5389], ["O", 0.6101, 0.0057, 0.6584], ["O", 0.3464, 0.9518, 0.5753], ["O", 0.2786, 0.5395, 0.4244], ["O", 0.7454, 0.8056, 0.0194], ["O", 0.4613, 0.1847, 0.9465], ["O", 0.958, 0.2019, 0.0147], ["O", 0.2758, 0.9962, 0.1327], ["Hf", 0.319, 0.704, 0.3384], ["Hf", 0.7382, 0.7352, 0.1942], ["Hf", 0.6742, 0.4932, 0.9496], ["Mg", 0.9272, 0.7762, 0.9736], ["O", 0.8435, 0.3943, 0.3751], ["O", 0.6699, 0.9788, 0.4095], ["O", 0.7338, 0.3162, 0.9684], ["O", 0.6013, 0.8519, 0.823], ["O", 0.0281, 0.6324, 0.3342], ["O", 0.6899, 0.562, 0.1256], ["Hf", 0.8412, 0.3702, 0.5496], ["Hf", 0.7468, 0.8691, 0.7027], ["O", 0.5259, 0.6326, 0.9561], ["O", 0.5217, 0.1407, 0.2053], ["Hf", 0.9023, 0.3186, 0.885], ["Mg", 0.7165, 0.1579, 0.6781], ["Mg", 0.1261, 0.2249, 0.3909], ["Mg", 0.5155, 0.6503, 0.7361], ["O", 0.92, 0.5489, 0.5716], ["O", 0.2175, 0.7412, 0.4833], ["O", 0.1199, 0.9091, 0.6622], ["O", 0.4432, 0.8149, 0.3839]]}, "run_times": ["r²SCAN and HSE06 on the channel's crystal in our DFT code (8 atoms): 8 s on 16 vCPUs (Intel Xeon).", "melt, quench and vibrations of the glass with PET-MAD, 6 runs (108 atoms): 838 to 2,374 s each on 4 vCPUs (AMD EPYC, Intel Xeon).", "r²SCAN relaxation of the glass in our DFT code, 6 runs (108 atoms): 96 to 877 s each on 16 vCPUs (AMD EPYC).", "levels of the glass in our DFT code, once with HSE06 and twice with dielectric-dependent PBE0, 6 runs (108 atoms): 447 to 866 s each on 16 vCPUs (AMD EPYC).", "melt and quench of the insulator on the channel with PET-MAD, 10 runs (280 atoms): 1,397 to 1,761 s each on 16 vCPUs (AMD EPYC).", "r²SCAN relaxation of the stack in our DFT code, 10 runs (376 atoms): 265 to 769 s each on 16 vCPUs (AMD EPYC, Intel Xeon)."]}